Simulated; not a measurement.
{"formula": "CsNaZnCl4", "space_group": "P2_1/m", "property": "band gap", "method": {"name": "HSE06, without phonons or spin–orbit coupling, but for the values that name the coupling", "program": "dft"}, "values": {"band_gap_eV": 5.98, "gap_type": "direct", "valence_top_at": "Γ", "conduction_bottom_at": "Γ", "least_direct_gap_eV": 5.98, "band_gap_with_spin_orbit_eV": 5.97}, "structure": {"cell": {"a": 6.437, "b": 7.005, "c": 9.237, "beta": 109.88}, "sites": [["Cs", "2e", 0.2406, 0.25, 0.4355], ["Na", "2e", 0.2929, 0.25, 0.9576], ["Zn", "2e", 0.7089, 0.25, 0.8256], ["Cl", "2e", 0.8782, 0.25, 0.6478], ["Cl", "2e", 0.9505, 0.25, 0.0646], ["Cl", "4f", 0.4738, -0.0022, 0.7883]], "relaxed_in": "r²SCAN+rVV10", "starting_structure": "a calculated one from the Alexandria database"}, "ground_state": {"method": "r²SCAN+rVV10", "program": "dft", "energy_above_hull_meV_per_atom": 21, "band_gap_eV": 5.15, "magnetic_order": "none"}, "notes_on_the_results": {"notes": ["The gap with spin–orbit coupling is HSE06's, less the 0.01 eV that the coupling takes from the gap in r²SCAN on this structure."], "on_the_method": {"known_error": "In our tests on ten ionic halides to which it gave 4 to 6 eV, HSE06 was 1.1 to 2.6 eV narrower than the measured band gap."}}, "run_times": {"this_property": ["HSE06 single point with band energies (14 atoms, 18 k-points, bands at 7 k-points): 24 s on 16 vCPUs (Intel Xeon).", "r²SCAN single point, 2 runs (14 atoms): 11 s (24 k-points) and 27 s (96 k-points) on 4 vCPUs (Intel Xeon).", "r²SCAN single point with band energies (14 atoms, 24 k-points, bands at 84 k-points): 10 s on 16 vCPUs (Intel Xeon).", "r²SCAN single point with band energies (14 atoms, 24 k-points, bands at 22 k-points): 17 s on 4 vCPUs (Intel Xeon).", "r²SCAN+SOC single point with band energies (14 atoms, 24 k-points, with a search for the band edges over many further k-points): 22 s on 16 vCPUs (Intel Xeon).", "Together these used 19 vCPU-minutes.", "Of these, the runs added for a study of the band edges with spin–orbit coupling (methods run: r²SCAN, r²SCAN+SOC) used 12 vCPU-minutes.", "A calculation may also rest on runs that weren't added for it."]}}